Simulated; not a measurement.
{"formula": "AgGeSiP3", "space_group": "Cm", "property": "point defect", "of": {"defect": "Cr on Ge's site"}, "method": {"name": "HSE06 supercell at one k-point, with the atoms held where r²SCAN left them after a search in PBEsol, and corrected for its size", "program": "VASP 6.6.1, with our DFT code for the band gap and the permittivities, and pydefect 0.10.1 for the correction", "known_error": "Twelve levels of V to Ni in five semiconductors, none an oxide or halide, lay 0.2 eV too near the valence band on average and up to 0.75; those tests had no host whose gap r²SCAN closes."}, "notes": ["Charges from +2 to −4 were calculated, in a supercell of 54 atoms whose images lie 11.3 Å apart. There, at one mean-value k-point, away from Γ, VASP relaxed 39 defect structures with PBEsol, and then, with r²SCAN, the best at each charge that the defect held. A relaxation stops, often at its first step in the second functional, once it is predicted to gain under 4 meV more in the first or 8 meV in the second, and that gain is counted. One that runs out of steps may have up to 50 meV left. The size correction (after Kumagai and Oba) uses a static permittivity of 12.0 to 12.7 by axis, from our DFT code's perturbation theory with r²SCAN. That functional gives this crystal next to no gap, so the permittivity is a rough one, from a coarse k-mesh that avoids the points of high symmetry, and with the response to a field in HSE06.", "Where Cr has a partly filled d or f shell, its levels are less sure, since its structures and spins come from semilocal functionals, and a hybrid too can misplace such a shell.", "Only the nearest neighbours are listed, so longer bonds may be left out."], "caution": "Some of these results are doubtful; see the notes after them.", "values": {"host_band_gap_eV": 0.31, "stable_charges": [0, -1], "further_charges_may_be_stable": true, "transition_levels": [{"charges": "0/-1", "above_valence_band_eV": null, "below_conduction_band_eV": null}]}, "structure": {"cell": {"a": 12.743, "b": 3.753, "c": 5.608, "beta": 115.89}, "sites": [["Ag", "2a", 0, 0, 0], ["Ge", "2a", 0.3336, 0, 0.3368], ["Si", "2a", 0.6635, 0, 0.665], ["P", "2a", 0.1735, 0, 0.9139], ["P", "2a", 0.5033, 0, 0.2928], ["P", "2a", 0.8218, 0, 0.5803]], "relaxed_in": "r²SCAN", "starting_structure": "a calculated one from the Open Quantum Materials Database"}, "ground_state": {"method": "r²SCAN", "program": "our DFT code", "energy_above_hull_meV_per_atom": 22, "magnetic_order": "none"}, "notes_on_the_results": {"notes": ["VASP then ran HSE06 on three of the defect's structures and on the perfect cell, with the atoms held. Those are the states that were stable in r²SCAN or might become so, with any other spin that lay lowest in PBEsol but that neither of the two could hold, and the hybrid hasn't tested any other charge. The valence-band top is the perfect cell's highest level, moved by r²SCAN's step from its k-point to the true top, and the gap of 0.3 eV is HSE06's by our DFT code.", "As the Fermi level rises through the gap, the defect's charge goes from 0 to −1. (0/−1) isn't settled: at a charge of 0, a further hole may well be held like the one before it, but this method can't show by how much. It isn't known whether the defect can turn positive.", "Counting from the valence-band top, the study from r²SCAN's energies, in the same gap, has (0/−1) not settled.", "At a charge of −1, with three unpaired electrons and 82% of the atoms' spin on one Cr, it has 4 P at 2.26 to 2.35 Å, where Ge had 4 P at 2.28 to 2.36 Å.", "In HSE06 some of the charge is in a band at a charge of 0, so that state is left out.", "These further numbers aren't settled. A state at a charge of 0 isn't counted, since some of the charge is in a band. If it is counted, then by HSE06's own states, at 0, −1 and −2, (0/−1) lies 0.11 eV inside the valence band. The energy of so spread a hole depends on the cell. At its one k-point, the perfect crystal's highest filled level lies 0.47 eV below the valence-band top, and the hole gains up to 0.12 eV by exchange with itself.", "In r²SCAN the crystal's bands meet or nearly do, so its step to the valence-band top is rough.", "The remaining notes are on the crystal's structure and ground state.", "The ground state's bands, in r²SCAN, touch or overlap only slightly, and that functional can close a real gap."]}, "run_times": {"this_property": ["Our DFT code, r²SCAN single point (6 atoms, 72 k-points): 7 s on 4 vCPUs (Intel Xeon Platinum 8375C).", "Our DFT code, HSE06 single point with band energies, 2 runs (6 atoms, 135 k-points): 49 s (bands at 5 k-points) and 71 s (bands at 4 k-points) on 16 vCPUs (AMD EPYC).", "Our DFT code, r²SCAN single point with band energies (6 atoms, 144 k-points, bands at 4 k-points): 8 s on 4 vCPUs (Intel Xeon 6975P-C).", "Our DFT code, r²SCAN DFPT permittivity and Born charges with their ground state (6 atoms, 72 k-points): 14 s on one H100 GPU.", "Our DFT code, HSE06 DFPT permittivity and Born charges with their ground state (6 atoms, 72 k-points): 8.4 min on 16 vCPUs (Intel Xeon 6975P-C).", "Our DFT code, r²SCAN DFPT Γ-point phonons with their ground state (6 atoms, 72 k-points): 19 min on 4 vCPUs (Intel Xeon Platinum 8259CL).", "pydefect, finite-size charge corrections, 41 runs: 1 to 3 s each on 4 vCPUs (AMD EPYC), summing to 94 s.", "Its runs, timed or not, include those on the perfect crystal, and the semilocal search for the defect's structures."]}}